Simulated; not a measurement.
{"series": "Ga on Sr's site in different crystals", "what_changes": "the host, in order of its band gap", "about": "These values are gathered from the members' own records, and the series may have further members that aren't given here. A pair of members is compared in the methods that have both. The methods disagree on it if two put it in opposite orders, each by more than any stated margin, and it's otherwise too close to tell if one is within that margin. Signs are counted likewise. A percentage is null where the mean size is within the margin. Agreement between methods doesn't show that they're right.", "quantities": [{"quantity": "the donor level, at which it stops being positive, in eV below the conduction-band bottom", "methods_and_checks": ["Each member is one guest atom in a supercell at one k-point, corrected for the cell's size, and usually by a larger cell in r²SCAN, which in narrow gaps has four. With VASP its structures were searched for in PBEsol and relaxed in r²SCAN, with rVV10 where that is named. The hybrids HSE06 and DD-RSH-CAM, in our DFT code, start mainly from those and from each other's, and r²SCAN's levels are set against HSE06's band edges, so the three aren't independent. Spin–orbit coupling is left out. Where an element has several sites, members may be on different ones. A value that isn't settled is left out, and the members' own records have further doubts. On 104 measured levels r²SCAN was 14% of the gap off on average, which passed our mark. It missed on 3d metals on a site and in Ge. On 105 measured levels HSE06 was 13% of the gap off on average, which passed our mark. It missed on 3d metals on a site, on interstitials and in Ge. On 98 measured levels DD-RSH-CAM was 16% of the gap off on average, which passed our mark. It missed on 3d metals on a site, on interstitials, in Ge, on single acceptors, on interstitial hydrogen and on 3d metals. The tests of the method as it's run here weren't blind: the calculation, and our rules for which values count, were refined after results on those cases had been seen, though nothing was fitted to them. In earlier blind tests against measurement, all three passed our mark on hydrogen and missed it on single donors, and r²SCAN passed it on 3d metals and missed it on single acceptors. A level in the gap is never negative, so the tally of signs says nothing here."], "members": [{"member": "SrTiO3 (Pm-3m)", "note": "It is (+1/−1) in each method. The host is probably unstable at 0 K.", "r²SCAN": 0.46, "HSE06": 0.38, "DD-RSH-CAM": 0.73}, {"member": "SrBi2Ta2O9 (Cmc2_1)", "note": "It is (+1/−1) in each method.", "r²SCAN": 0.69, "HSE06": 0.71, "DD-RSH-CAM": 0.92}], "agreement": {"margin": 0.05, "all methods": {"on_each_member's_sign": {"agree": 2, "disagree": 0}, "on_each_pair's_order": {"agree": 1, "disagree": 0}}, "HSE06 against r²SCAN": {"on_each_member's_sign": {"agree": 2, "disagree": 0}, "on_each_pair's_order": {"agree": 1, "disagree": 0}, "mean_difference": -0.03, "mean_absolute_difference_as_percent_of_the_mean_size": 8.7, "mean_absolute_difference_in_changes_between_members_as_percent_of_their_mean_size": 43.5}, "DD-RSH-CAM against r²SCAN": {"on_each_member's_sign": {"agree": 2, "disagree": 0}, "on_each_pair's_order": {"agree": 1, "disagree": 0}, "mean_difference": 0.25, "mean_absolute_difference_as_percent_of_the_mean_size": 43.5, "mean_absolute_difference_in_changes_between_members_as_percent_of_their_mean_size": 17.4}}}, {"quantity": "the acceptor level, at which it turns negative, in eV above the valence-band top", "methods_and_checks": ["Each member is one guest atom in a supercell at one k-point, corrected for the cell's size, and usually by a larger cell in r²SCAN, which in narrow gaps has four. With VASP its structures were searched for in PBEsol and relaxed in r²SCAN, with rVV10 where that is named. The hybrids HSE06 and DD-RSH-CAM, in our DFT code, start mainly from those and from each other's, and r²SCAN's levels are set against HSE06's band edges, so the three aren't independent. Spin–orbit coupling is left out. Where an element has several sites, members may be on different ones. A value that isn't settled is left out, and the members' own records have further doubts. On 104 measured levels r²SCAN was 14% of the gap off on average, which passed our mark. It missed on 3d metals on a site and in Ge. On 105 measured levels HSE06 was 13% of the gap off on average, which passed our mark. It missed on 3d metals on a site, on interstitials and in Ge. On 98 measured levels DD-RSH-CAM was 16% of the gap off on average, which passed our mark. It missed on 3d metals on a site, on interstitials, in Ge, on single acceptors, on interstitial hydrogen and on 3d metals. The tests of the method as it's run here weren't blind: the calculation, and our rules for which values count, were refined after results on those cases had been seen, though nothing was fitted to them. In earlier blind tests against measurement, all three passed our mark on hydrogen and missed it on single donors, and r²SCAN passed it on 3d metals and missed it on single acceptors. A level in the gap is never negative, so the tally of signs says nothing here."], "members": [{"member": "SrTiO3 (Pm-3m)", "note": "It is (+1/−1) in each method. The host is probably unstable at 0 K.", "r²SCAN": 2.87, "HSE06": 2.95, "DD-RSH-CAM": 3.53}, {"member": "SrBi2Ta2O9 (Cmc2_1)", "note": "It is (+1/−1) in each method.", "r²SCAN": 3.07, "HSE06": 3.05, "DD-RSH-CAM": 3.51}], "agreement": {"margin": 0.05, "all methods": {"on_each_member's_sign": {"agree": 2, "disagree": 0}, "on_each_pair's_order": {"agree": 0, "disagree": 0, "too_close_to_tell": 1}}, "HSE06 against r²SCAN": {"on_each_member's_sign": {"agree": 2, "disagree": 0}, "on_each_pair's_order": {"agree": 1, "disagree": 0}, "mean_difference": 0.03, "mean_absolute_difference_as_percent_of_the_mean_size": 1.7, "mean_absolute_difference_in_changes_between_members_as_percent_of_their_mean_size": 50.0}, "DD-RSH-CAM against r²SCAN": {"on_each_member's_sign": {"agree": 2, "disagree": 0}, "on_each_pair's_order": {"agree": 0, "disagree": 0, "too_close_to_tell": 1}, "mean_difference": 0.55, "mean_absolute_difference_as_percent_of_the_mean_size": 18.5, "mean_absolute_difference_in_changes_between_members_as_percent_of_their_mean_size": 110.0}}}, {"quantity": "formation energy from the elements at 0 K, with the Fermi level in mid-gap, in eV", "methods_and_checks": ["The guest comes from its element at 0 K, and any atom that it replaces returns to its own, so no compound limits their chemical potentials. The Fermi level is in the middle of HSE06's gap, and each method has its own lowest charge there. The elements have r²SCAN's structures and magnetic orders in each method, but for weak moments and moves worth under 0.05 eV, and any change that r²SCAN found in a larger supercell is added in each. Unless it's noted otherwise, the r²SCAN and rev-vdW-DF2 values are VASP's, shifted by our DFT code's difference from it on single points in r²SCAN. The HSE06 value comes from the same code and supercells as its levels, with no dispersion forces. The rev-vdW-DF2 value comes from single points in VASP on r²SCAN's structures and spins, at each charge within 0.5 eV of the lowest in r²SCAN. HSE06's and rev-vdW-DF2's formation energies haven't been checked against measurements."], "members": [{"member": "SrTiO3 (Pm-3m)", "note": "The host is probably unstable at 0 K.", "r²SCAN": 4.27, "HSE06": 3.92, "rev-vdW-DF2": 4.29}, {"member": "SrBi2Ta2O9 (Cmc2_1)", "r²SCAN": 4.44, "HSE06": 4.24, "rev-vdW-DF2": 4.39}], "agreement": {"margin": 0.1, "all methods": {"on_each_member's_sign": {"agree": 2, "disagree": 0}, "on_each_pair's_order": {"agree": 0, "disagree": 0, "too_close_to_tell": 1}}, "HSE06 against r²SCAN": {"on_each_member's_sign": {"agree": 2, "disagree": 0}, "on_each_pair's_order": {"agree": 1, "disagree": 0}, "mean_difference": -0.275, "mean_absolute_difference_as_percent_of_the_mean_size": 6.3, "mean_absolute_difference_in_changes_between_members_as_percent_of_their_mean_size": 88.2}, "rev-vdW-DF2 against r²SCAN": {"on_each_member's_sign": {"agree": 2, "disagree": 0}, "on_each_pair's_order": {"agree": 0, "disagree": 0, "too_close_to_tell": 1}, "mean_difference": -0.015, "mean_absolute_difference_as_percent_of_the_mean_size": 0.8, "mean_absolute_difference_in_changes_between_members_as_percent_of_their_mean_size": 41.2}}}]}